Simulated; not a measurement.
{"formula": "GaAl4P5", "space_group": "Imm2", "property": "self-trapping of a carrier as a small polaron", "of": {"carrier": "electron"}, "method": {"name": "r²SCAN supercell at one k-point, searched from several distortions in PBEsol, with the carrier's self-interaction avoided by taking its energy from an orbital of the distorted, neutral cell and its forces from a run with a twentieth of it", "program": "VASP 6.6.1, with our DFT code for the permittivities", "known_error": "In 34 cases in oxides and halides, of which only three were free holes, it agreed with measurement on whether a carrier traps itself."}, "notes": ["A starting distortion around a single atom was calculated for Al and Ga, and for no other element.", "Only a few of the crystal's bonds and sites were distorted, so a trap elsewhere isn't ruled out.", "The remaining notes are on the crystal's structure and ground state.", "The gap in r²SCAN is typically 20 to 30% too narrow, by our tests."], "structure": {"cell": {"a": 3.873, "b": 19.354, "c": 5.471}, "sites": [["Ga", "2a", 0, 0, 0], ["Al", "4d", 0, 0.1998, 0.0002], ["Al", "4d", 0, 0.4002, 0], ["P", "2b", 0, 0.5, 0.7497], ["P", "4d", 0, 0.0999, 0.7497], ["P", "4d", 0, 0.3, 0.7502]], "relaxed_in": "r²SCAN", "starting_structure": "a guess, made by putting other elements into another crystal's structure, and relaxing or resizing it with learned potentials"}, "values": {"trapping_energy_eV": 0.0}, "ground_state": {"method": "r²SCAN", "program": "our DFT code", "energy_above_hull_meV_per_atom": 2, "magnetic_order": "none"}, "notes_on_the_results": {"notes": ["The supercell has 50 atoms, and its images lie 9.5 Å apart. In that cell, at one mean-value k-point, away from Γ, VASP relaxed four starting distortions with PBEsol, in which none bound the electron, and then the likeliest of them with r²SCAN. In r²SCAN, at that k-point, the undistorted cell's lowest empty orbital is 40% on Al, 40% on P and 20% on Ga, counting only what lies within spheres about the atoms, which would miss much of it if it is s-like.", "No self-trapped electron was found. From the likeliest starting structure it spread too far to count as localised in both functionals, even when the forces that it exerts on the atoms were artificially increased. So the trapping energy is given as 0. A large polaron, wider than the cell, isn't ruled out."]}, "run_times": {"this_property": ["Our DFT code, r²SCAN single point (10 atoms, 48 k-points): 7 s on 4 vCPUs (AMD EPYC).", "Our DFT code, r²SCAN DFPT Γ-point phonons, permittivity and Born charges with their ground state (10 atoms, 80 k-points, further k-points of its own for the field's response): 35 s on 16 vCPUs (AMD EPYC).", "pydefect, finite-size charge corrections: 2 s on 4 vCPUs (Intel Xeon)."]}}